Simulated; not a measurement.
{"material": "amorphous Al₀.₅Si₀.₅O₁.₂₇N₀.₃₂ on InAlAs₂", "family": "amorphous insulators on silicon, germanium and other cubic channels", "design": {"channel": "InAlAs2", "host": "Al", "guest": "Si", "share": 0.5, "nitrogen": 0.2}, "what": "one periodic stack of amorphous Al₀.₅Si₀.₅O₁.₂₇N₀.₃₂ and InAlAs₂(001), with two interfaces", "formula": "Al57In24As40N23O93Si33", "method": "A stack is periodic, with two abrupt interfaces on InAlAs₂(001), and has no native oxide, interlayer, hydrogen or fixed charge. Both of the channel's faces end in Al and In. The insulator has just enough extra anions to take the electrons of the faces' cut bonds. The channel is an unstrained, ordered cell of eight atoms, and not a random alloy. The insulator was melted and quenched between the faces by the learned potential PET-MAD, with every mass set to 25 u, under restraints that keep the channel whole, its back bonds free of anions, the anions apart and the film unpolarised. Then r²SCAN relaxed it for up to about eight steps at one k-point, with the channel's inner planes held, and lined up the two sides by the potentials at their atoms. The insulator's edges are medians over 6 cells of the glass alone, which PET-MAD quenched and r²SCAN relaxed. They are from PBE0 with 1/ε∞ of exact exchange, in one snapshot of PET-MAD's zero-point and 300 K vibrations. The channel's edges are HSE06's at r²SCAN's lattice, with the valence edge raised as spin–orbit coupling raises r²SCAN's. The code is our DFT code, but for the channel's lattice and spin–orbit shift and the glass's ε∞, which are VASP's.", "check_against_measurements": {"summary": "This method failed its check, against internal photoemission from one group on 12 channels and photoemission from seven groups on silicon. Between channels, a change in the insulator's conduction edge over the channel's valence edge was 0.68 eV off (root mean square), where 0.5 was allowed and predicting no change gives 0.70. A change of insulator was 0.69 eV off for electrons, against 0.64, and 0.87 for holes, against 0.92. Without silica, both were about twice as far off as predicting no change. Against internal photoemission, the conduction edges of insulators other than silica lay 0.5 eV too low on silicon, on average, and 0.5 eV too high on germanium. Barriers for holes were 0.7 eV too high on average, and Al₂O₃'s and HfO₂'s on silicon 0.9 to 2.3 eV too high. Nine of the alloy channels weren't compared, SiGe among them. The channel's gap, which the barrier for electrons subtracts, is unchecked, as are the density, the permittivity and the bonds.", "properties": {}}, "caveats": ["The potential feels no long-range field, and it sets where the ions near the interface end up, and so the interface's dipole. Melting eight pairs again in r²SCAN moved their mean barriers by up to 0.7 eV, and the standard errors leave that out.", "A stack has a gap if r²SCAN gives it over 0.3 eV at its one k-point. The others are averaged in, and the mean is unsound if they are the majority.", "By our own rule, a cell is partly crystallised if its cations' strongest Bragg peak is over half a perfect crystal's. Glassy ones have 0.15 to 0.4 of it, and some lie between.", "The hybrid's gaps of these glasses can miss those of real films by about 2 eV either way. Silica's is 9.9 eV against a measured 8.9 (Afanas'ev and Stesmans, 2000)."], "against_photoemission": "This very pair wasn't compared. In the check's Al₂O₃ on InAlAs₂, the insulator's conduction edge over the channel's valence edge is 0.50 eV below one group's measured value, and the barrier for holes is 1.56 eV above what follows from that group's gap of the insulator. Nitrogen moves the valence edge, and this design may miss by another amount.", "this_stack": {"electron_barrier_ev": 2.461, "hole_barrier_ev": 3.072, "r2scan_gap_at_one_k_point_ev": 1.566}, "mean_of_all_stacks": {"electron_barrier_ev": 2.315, "hole_barrier_ev": 3.218, "percent_with_a_gap": 100.0}, "partly_crystallised": false, "strongest_bragg_peak_of_the_cations": 0.147, "mean_atom_of_the_channel_faces": {"bonds_to_insulator_anions": 2.0, "bonds_to_insulator_cations": 0.438, "bonds_along_the_face": 0.0, "share_with_under_four_bonds": 0.125}, "largest_force_left_ev_angstrom": 0.037, "quench_ps": 13.8, "structure_from_learned_potential": {"lattice_angstrom": [[11.771, 0.0, 0.0], [0.0, 11.771, 0.0], [0.0, 0.0, 33.4]], "sites_fractional": [["Al", 0.0457, 0.0186, 0.461], ["In", 0.2242, 0.2622, 0.4309], ["Al", 0.0144, 0.5091, 0.4443], ["In", 0.2137, 0.7213, 0.4401], ["Al", 0.4411, 0.9609, 0.4378], ["In", 0.7506, 0.2342, 0.4384], ["Al", 0.4765, 0.4802, 0.4408], ["In", 0.7357, 0.7628, 0.4415], ["As", 0.1007, 0.3928, 0.3889], ["As", 0.3839, 0.1329, 0.3995], ["As", 0.1021, 0.8801, 0.4021], ["As", 0.3923, 0.6369, 0.3991], ["As", 0.6075, 0.3645, 0.3977], ["As", 0.9041, 0.1334, 0.3954], ["As", 0.6028, 0.8855, 0.3956], ["As", 0.8854, 0.6371, 0.4016], ["Al", 0.9986, 0.2538, 0.3491], ["In", 0.2448, 0.9967, 0.3553], ["Al", 0.997, 0.7572, 0.3542], ["In", 0.2586, 0.5103, 0.3526], ["Al", 0.4998, 0.2467, 0.3516], ["In", 0.7592, 0.0132, 0.3537], ["Al", 0.5006, 0.751, 0.3513], ["In", 0.7492, 0.5, 0.3562], ["As", 0.1142, 0.125, 0.3084], ["As", 0.3858, 0.375, 0.3084], ["As", 0.1142, 0.625, 0.3084], ["As", 0.3858, 0.875, 0.3084], ["As", 0.6142, 0.125, 0.3084], ["As", 0.8858, 0.375, 0.3084], ["As", 0.6142, 0.625, 0.3084], ["As", 0.8858, 0.875, 0.3084], ["Al", 0.0, 0.0, 0.2643], ["In", 0.25, 0.25, 0.2643], ["Al", 0.0, 0.5, 0.2643], ["In", 0.25, 0.75, 0.2643], ["Al", 0.5, 0.0, 0.2643], ["In", 0.75, 0.25, 0.2643], ["Al", 0.5, 0.5, 0.2643], ["In", 0.75, 0.75, 0.2643], ["As", 0.1142, 0.375, 0.2203], ["As", 0.3858, 0.125, 0.2203], ["As", 0.1142, 0.875, 0.2203], ["As", 0.3858, 0.625, 0.2203], ["As", 0.6142, 0.375, 0.2203], ["As", 0.8858, 0.125, 0.2203], ["As", 0.6142, 0.875, 0.2203], ["As", 0.8858, 0.625, 0.2203], ["Al", 0.0, 0.25, 0.1762], ["In", 0.25, 0.0, 0.1762], ["Al", 0.0, 0.75, 0.1762], ["In", 0.25, 0.5, 0.1762], ["Al", 0.5, 0.25, 0.1762], ["In", 0.75, 0.0, 0.1762], ["Al", 0.5, 0.75, 0.1762], ["In", 0.75, 0.5, 0.1762], ["As", 0.1142, 0.125, 0.1322], ["As", 0.3858, 0.375, 0.1322], ["As", 0.1142, 0.625, 0.1322], ["As", 0.3858, 0.875, 0.1322], ["As", 0.6142, 0.125, 0.1322], ["As", 0.8858, 0.375, 0.1322], ["As", 0.6142, 0.625, 0.1322], ["As", 0.8858, 0.875, 0.1322], ["Al", 0.0015, 0.9974, 0.0906], ["In", 0.2554, 0.2505, 0.0885], ["Al", 0.9974, 0.5036, 0.0904], ["In", 0.2547, 0.7467, 0.0894], ["Al", 0.5, 0.9994, 0.0893], ["In", 0.7517, 0.248, 0.0897], ["Al", 0.4986, 0.5021, 0.0858], ["In", 0.7528, 0.7469, 0.0863], ["As", 0.1173, 0.3829, 0.048], ["As", 0.397, 0.1292, 0.0458], ["As", 0.1065, 0.8641, 0.0492], ["As", 0.3893, 0.6429, 0.0382], ["As", 0.6114, 0.3628, 0.0442], ["As", 0.9016, 0.1304, 0.0472], ["As", 0.6128, 0.8789, 0.0434], ["As", 0.9071, 0.6352, 0.0445], ["Al", 0.9933, 0.2773, 0.0035], ["In", 0.234, 0.0064, 0.014], ["Al", 0.0416, 0.7625, 0.9872], ["In", 0.2176, 0.5359, 0.0051], ["Al", 0.5519, 0.1984, 0.9946], ["In", 0.754, 0.0166, 0.0073], ["Al", 0.4624, 0.8158, 0.9947], ["In", 0.7801, 0.479, 0.017], ["Si", 0.0258, 0.1044, 0.7196], ["O", 0.0022, 0.0982, 0.8291], ["Al", 0.8495, 0.5751, 0.6552], ["Si", 0.0074, 0.7938, 0.8601], ["Al", 0.336, 0.4153, 0.6569], ["N", 0.1128, 0.5151, 0.7378], ["O", 0.0824, 0.9735, 0.5084], ["O", 0.9688, 0.8497, 0.6276], ["Si", 0.0342, 0.7478, 0.7794], ["Si", 0.9325, 0.3067, 0.5627], ["Si", 0.5996, 0.8592, 0.6017], ["N", 0.2561, 0.549, 0.661], ["O", 0.0476, 0.0237, 0.682], ["Al", 0.1226, 0.4867, 0.5706], ["O", 0.7575, 0.2769, 0.6829], ["O", 0.6252, 0.7058, 0.4905], ["N", 0.9811, 0.4403, 0.554], ["N", 0.4242, 0.4049, 0.606], ["O", 0.8424, 0.6503, 0.9276], ["O", 0.7034, 0.8838, 0.7619], ["O", 0.8869, 0.2678, 0.6053], ["O", 0.3471, 0.4407, 0.4619], ["O", 0.5607, 0.6123, 0.9069], ["O", 0.8963, 0.002, 0.4644], ["O", 0.4923, 0.4847, 0.9652], ["O", 0.3248, 0.971, 0.5398], ["O", 0.8964, 0.3737, 0.9848], ["Al", 0.0201, 0.0018, 0.6321], ["Al", 0.0306, 0.6292, 0.7186], ["N", 0.1306, 0.6467, 0.5924], ["O", 0.7739, 0.8068, 0.6691], ["O", 0.0991, 0.6252, 0.9673], ["O", 0.4452, 0.2669, 0.9704], ["Si", 0.3808, 0.1972, 0.809], ["Al", 0.2443, 0.6784, 0.5508], ["O", 0.4257, 0.7554, 0.866], ["O", 0.5484, 0.5485, 0.8353], ["Al", 0.2783, 0.4795, 0.9065], ["O", 0.5458, 0.8318, 0.5591], ["Si", 0.2423, 0.6537, 0.6299], ["O", 0.6631, 0.0797, 0.801], ["Al", 0.6258, 0.214, 0.6939], ["Al", 0.0245, 0.041, 0.5489], ["O", 0.3437, 0.6623, 0.594], ["O", 0.0708, 0.2898, 0.8744], ["N", 0.1159, 0.0227, 0.5917], ["Al", 0.8408, 0.3808, 0.9358], ["O", 0.9332, 0.4626, 0.8986], ["Al", 0.1366, 0.2288, 0.5128], ["O", 0.4774, 0.9017, 0.4872], ["N", 0.4875, 0.1758, 0.8421], ["O", 0.7265, 0.4639, 0.951], ["Si", 0.4064, 0.008, 0.7315], ["Al", 0.8785, 0.3388, 0.7079], ["O", 0.7986, 0.2587, 0.9136], ["O", 0.5194, 0.9458, 0.7506], ["O", 0.5882, 0.7487, 0.6311], ["O", 0.6618, 0.7423, 0.8555], ["O", 0.5658, 0.2614, 0.5643], ["N", 0.876, 0.0536, 0.9355], ["O", 0.9639, 0.2202, 0.7124], ["Si", 0.0206, 0.0992, 0.9392], ["N", 0.2835, 0.9355, 0.7286], ["O", 0.5826, 0.4958, 0.4752], ["Si", 0.8678, 0.909, 0.931], ["Si", 0.4095, 0.3835, 0.9528], ["O", 0.1198, 0.1533, 0.4662], ["N", 0.2642, 0.5275, 0.5365], ["O", 0.8828, 0.4339, 0.662], ["Si", 0.2354, 0.481, 0.4885], ["O", 0.98, 0.6435, 0.6711], ["O", 0.867, 0.6753, 0.6126], ["N", 0.1408, 0.7886, 0.8799], ["O", 0.2723, 0.1889, 0.8439], ["O", 0.2772, 0.4263, 0.9585], ["O", 0.6731, 0.3999, 0.614], ["O", 0.9417, 0.8762, 0.8918], ["O", 0.1992, 0.7673, 0.657], ["O", 0.7458, 0.5511, 0.5267], ["O", 0.5517, 0.9734, 0.6208], ["Al", 0.251, 0.5269, 0.7158], ["Si", 0.5943, 0.0768, 0.8445], ["O", 0.905, 0.4469, 0.4701], ["N", 0.9895, 0.8509, 0.8124], ["O", 0.7379, 0.8556, 0.9297], ["Al", 0.291, 0.276, 0.5951], ["O", 0.296, 0.9261, 0.8974], ["N", 0.7169, 0.1411, 0.4918], ["O", 0.149, 0.4959, 0.8847], ["O", 0.1003, 0.0689, 0.8982], ["Si", 0.7928, 0.0147, 0.5859], ["N", 0.3197, 0.6262, 0.9177], ["O", 0.2399, 0.1989, 0.5484], ["Al", 0.6152, 0.5564, 0.9532], ["Al", 0.542, 0.8094, 0.8362], ["N", 0.3638, 0.4225, 0.7115], ["O", 0.8078, 0.3186, 0.5364], ["O", 0.9489, 0.667, 0.8597], ["O", 0.1428, 0.6841, 0.8001], ["Si", 0.2231, 0.0325, 0.7602], ["O", 0.7529, 0.5418, 0.8672], ["Al", 0.5361, 0.1112, 0.6001], ["O", 0.2856, 0.6923, 0.7361], ["O", 0.8833, 0.423, 0.7489], ["N", 0.549, 0.2216, 0.6435], ["Si", 0.6189, 0.576, 0.5119], ["Al", 0.9961, 0.4836, 0.7727], ["Si", 0.5877, 0.8099, 0.7519], ["N", 0.3759, 0.127, 0.6026], ["O", 0.1525, 0.1325, 0.74], ["N", 0.4814, 0.8073, 0.9407], ["O", 0.2837, 0.7679, 0.5106], ["O", 0.7202, 0.9033, 0.4945], ["Al", 0.5947, 0.8389, 0.5117], ["O", 0.6792, 0.0932, 0.8833], ["Si", 0.6615, 0.7224, 0.671], ["O", 0.5379, 0.9517, 0.8452], ["O", 0.5226, 0.5726, 0.5459], ["N", 0.6671, 0.1291, 0.9678], ["Si", 0.6591, 0.0162, 0.7584], ["Al", 0.2166, 0.8056, 0.7082], ["N", 0.8992, 0.8237, 0.9729], ["O", 0.0359, 0.222, 0.9579], ["Si", 0.2749, 0.6979, 0.7856], ["Al", 0.2848, 0.8227, 0.8581], ["Si", 0.7464, 0.1369, 0.9242], ["Si", 0.0174, 0.9929, 0.7996], ["Si", 0.7809, 0.7437, 0.9566], ["Al", 0.2593, 0.0608, 0.5737], ["Al", 0.4027, 0.5257, 0.5706], ["O", 0.0074, 0.202, 0.5404], ["O", 0.1586, 0.8162, 0.9559], ["N", 0.7468, 0.8797, 0.5939], ["N", 0.1429, 0.5741, 0.466], ["Al", 0.7916, 0.3379, 0.636], ["O", 0.3699, 0.934, 0.9838], ["O", 0.2899, 0.2724, 0.6522], ["Al", 0.0235, 0.7086, 0.6249], ["Si", 0.8701, 0.5865, 0.8866], ["O", 0.8649, 0.018, 0.5421], ["Al", 0.397, 0.171, 0.6545], ["O", 0.4326, 0.0925, 0.6971], ["O", 0.5513, 0.2881, 0.7302], ["O", 0.3832, 0.3562, 0.9026], ["O", 0.3012, 0.9286, 0.4563], ["O", 0.1692, 0.3571, 0.4897], ["O", 0.6787, 0.6747, 0.9784], ["Si", 0.3365, 0.8943, 0.5023], ["Si", 0.796, 0.0207, 0.4954], ["O", 0.6728, 0.0879, 0.7196], ["Si", 0.4906, 0.5893, 0.7934], ["O", 0.5218, 0.4904, 0.763], ["Si", 0.0461, 0.4203, 0.8669], ["Si", 0.6365, 0.6123, 0.8635], ["Si", 0.441, 0.7008, 0.9116], ["O", 0.0791, 0.7807, 0.7328], ["Si", 0.5535, 0.3342, 0.6081], ["Al", 0.8592, 0.4621, 0.5188], ["O", 0.3531, 0.0872, 0.7745], ["Al", 0.1554, 0.9261, 0.9187], ["O", 0.5816, 0.7557, 0.7086], ["O", 0.9695, 0.0208, 0.7553], ["O", 0.3522, 0.5928, 0.8011], ["O", 0.6883, 0.1013, 0.576], ["Si", 0.8335, 0.8092, 0.6252], ["Al", 0.1791, 0.6921, 0.9258], ["Al", 0.1144, 0.1616, 0.8554], ["O", 0.0084, 0.4534, 0.8232], ["O", 0.9471, 0.6472, 0.7656], ["O", 0.7145, 0.5985, 0.6739], ["O", 0.1599, 0.9867, 0.7992], ["N", 0.5326, 0.7299, 0.7872], ["Al", 0.3968, 0.2007, 0.8864], ["O", 0.0993, 0.0097, 0.9647], ["O", 0.309, 0.8168, 0.8067], ["Si", 0.4567, 0.3763, 0.7445], ["O", 0.4196, 0.0959, 0.9207], ["Al", 0.6919, 0.2191, 0.5387], ["Al", 0.4106, 0.952, 0.9316], ["O", 0.3874, 0.311, 0.7836], ["O", 0.8815, 0.0482, 0.6192], ["O", 0.1859, 0.3797, 0.5961]]}, "structure_after_r2scan": {"lattice_angstrom": [[11.771, 0.0, 0.0], [0.0, 11.771, 0.0], [0.0, 0.0, 33.4]], "sites_fractional": [["Al", 0.0461, 0.0052, 0.4592], ["In", 0.2218, 0.2479, 0.4281], ["Al", 0.0092, 0.4901, 0.4419], ["In", 0.2088, 0.704, 0.4393], ["Al", 0.4407, 0.9544, 0.437], ["In", 0.7735, 0.2464, 0.4406], ["Al", 0.4788, 0.4737, 0.4383], ["In", 0.7387, 0.7588, 0.4399], ["As", 0.1033, 0.384, 0.387], ["As", 0.3867, 0.1276, 0.3987], ["As", 0.1051, 0.8695, 0.4016], ["As", 0.3932, 0.6341, 0.3989], ["As", 0.6135, 0.3573, 0.3974], ["As", 0.9077, 0.129, 0.395], ["As", 0.6043, 0.8817, 0.3953], ["As", 0.8856, 0.6302, 0.4012], ["Al", 0.996, 0.2498, 0.3481], ["In", 0.2443, 0.9935, 0.3553], ["Al", 0.9959, 0.7529, 0.3537], ["In", 0.2591, 0.5088, 0.3526], ["Al", 0.5008, 0.2457, 0.3513], ["In", 0.7583, 0.0125, 0.3544], ["Al", 0.5001, 0.7502, 0.3512], ["In", 0.7465, 0.497, 0.3558], ["As", 0.1142, 0.125, 0.3084], ["As", 0.3858, 0.375, 0.3084], ["As", 0.1142, 0.625, 0.3084], ["As", 0.3858, 0.875, 0.3084], ["As", 0.6142, 0.125, 0.3084], ["As", 0.8858, 0.375, 0.3084], ["As", 0.6142, 0.625, 0.3084], ["As", 0.8858, 0.875, 0.3084], ["Al", 0.0, 0.0, 0.2643], ["In", 0.25, 0.25, 0.2643], ["Al", 0.0, 0.5, 0.2643], ["In", 0.25, 0.75, 0.2643], ["Al", 0.5, 0.0, 0.2643], ["In", 0.75, 0.25, 0.2643], ["Al", 0.5, 0.5, 0.2643], ["In", 0.75, 0.75, 0.2643], ["As", 0.1142, 0.375, 0.2203], ["As", 0.3858, 0.125, 0.2203], ["As", 0.1142, 0.875, 0.2203], ["As", 0.3858, 0.625, 0.2203], ["As", 0.6142, 0.375, 0.2203], ["As", 0.8858, 0.125, 0.2203], ["As", 0.6142, 0.875, 0.2203], ["As", 0.8858, 0.625, 0.2203], ["Al", 0.0, 0.25, 0.1762], ["In", 0.25, 0.0, 0.1762], ["Al", 0.0, 0.75, 0.1762], ["In", 0.25, 0.5, 0.1762], ["Al", 0.5, 0.25, 0.1762], ["In", 0.75, 0.0, 0.1762], ["Al", 0.5, 0.75, 0.1762], ["In", 0.75, 0.5, 0.1762], ["As", 0.1142, 0.125, 0.1322], ["As", 0.3858, 0.375, 0.1322], ["As", 0.1142, 0.625, 0.1322], ["As", 0.3858, 0.875, 0.1322], ["As", 0.6142, 0.125, 0.1322], ["As", 0.8858, 0.375, 0.1322], ["As", 0.6142, 0.625, 0.1322], ["As", 0.8858, 0.875, 0.1322], ["Al", 0.0022, 0.9959, 0.0895], ["In", 0.2583, 0.247, 0.0885], ["Al", 0.0011, 0.4995, 0.0895], ["In", 0.2556, 0.7451, 0.0886], ["Al", 0.5023, 0.9964, 0.0886], ["In", 0.753, 0.247, 0.0892], ["Al", 0.5005, 0.4989, 0.0852], ["In", 0.7554, 0.7439, 0.0859], ["As", 0.1177, 0.3743, 0.0463], ["As", 0.3998, 0.1271, 0.0447], ["As", 0.1041, 0.8588, 0.0476], ["As", 0.3879, 0.6373, 0.0367], ["As", 0.6145, 0.3604, 0.0419], ["As", 0.9009, 0.1278, 0.0451], ["As", 0.6134, 0.873, 0.0417], ["As", 0.9095, 0.6313, 0.0433], ["Al", 0.9941, 0.2714, 0.0004], ["In", 0.2362, 0.0014, 0.0136], ["Al", 0.0438, 0.7525, 0.985], ["In", 0.2174, 0.5265, 0.0029], ["Al", 0.5542, 0.1979, 0.9925], ["In", 0.7509, 0.0149, 0.0054], ["Al", 0.4605, 0.8086, 0.9931], ["In", 0.7836, 0.4764, 0.0131], ["Si", 0.0249, 0.0899, 0.7157], ["O", 0.0057, 0.0848, 0.8259], ["Al", 0.8477, 0.5625, 0.6538], ["Si", 0.0059, 0.7851, 0.857], ["Al", 0.3427, 0.405, 0.6537], ["N", 0.1159, 0.5039, 0.7336], ["O", 0.0832, 0.9605, 0.5066], ["O", 0.9695, 0.8317, 0.6231], ["Si", 0.0363, 0.7366, 0.7757], ["Si", 0.9373, 0.2938, 0.5603], ["Si", 0.6009, 0.8462, 0.5991], ["N", 0.2577, 0.5353, 0.6566], ["O", 0.0484, 0.0034, 0.6797], ["Al", 0.1263, 0.4713, 0.567], ["O", 0.7581, 0.2668, 0.6798], ["O", 0.6291, 0.6964, 0.4886], ["N", 0.9843, 0.4268, 0.5495], ["N", 0.4275, 0.3942, 0.6028], ["O", 0.8396, 0.6373, 0.9234], ["O", 0.7068, 0.8765, 0.7596], ["O", 0.8915, 0.2543, 0.6028], ["O", 0.3487, 0.4356, 0.4589], ["O", 0.5622, 0.6038, 0.9046], ["O", 0.8966, 0.9845, 0.4618], ["O", 0.4912, 0.4747, 0.962], ["O", 0.3245, 0.9456, 0.5404], ["O", 0.9006, 0.3704, 0.981], ["Al", 0.0216, 0.9832, 0.6297], ["Al", 0.0367, 0.6199, 0.7144], ["N", 0.132, 0.633, 0.5889], ["O", 0.7763, 0.7971, 0.666], ["O", 0.0998, 0.6147, 0.9644], ["O", 0.4414, 0.2572, 0.9684], ["Si", 0.3809, 0.1885, 0.806], ["Al", 0.2446, 0.6658, 0.5474], ["O", 0.429, 0.7492, 0.8639], ["O", 0.547, 0.5398, 0.8331], ["Al", 0.2789, 0.4709, 0.9033], ["O", 0.5445, 0.8178, 0.5571], ["Si", 0.2445, 0.6431, 0.6266], ["O", 0.667, 0.0744, 0.7981], ["Al", 0.6271, 0.2042, 0.6915], ["Al", 0.0269, 0.0281, 0.5473], ["O", 0.3448, 0.6518, 0.5902], ["O", 0.0686, 0.2797, 0.8701], ["N", 0.118, 0.0093, 0.59], ["Al", 0.842, 0.3718, 0.9324], ["O", 0.9333, 0.4525, 0.8943], ["Al", 0.1413, 0.2125, 0.5106], ["O", 0.4752, 0.8859, 0.485], ["N", 0.4879, 0.1661, 0.8386], ["O", 0.7247, 0.4506, 0.9473], ["Si", 0.4098, 0.9999, 0.729], ["Al", 0.8811, 0.3259, 0.7042], ["O", 0.8045, 0.2485, 0.9101], ["O", 0.5223, 0.9388, 0.7487], ["O", 0.5913, 0.7362, 0.6289], ["O", 0.6642, 0.7315, 0.853], ["O", 0.5671, 0.2471, 0.5617], ["N", 0.8751, 0.0435, 0.933], ["O", 0.9645, 0.2052, 0.706], ["Si", 0.0198, 0.0888, 0.9369], ["N", 0.2882, 0.9272, 0.7245], ["O", 0.5856, 0.4869, 0.4725], ["Si", 0.8674, 0.8987, 0.9279], ["Si", 0.408, 0.3735, 0.95], ["O", 0.1197, 0.1394, 0.4637], ["N", 0.2667, 0.515, 0.5337], ["O", 0.8836, 0.4218, 0.6585], ["Si", 0.2365, 0.4671, 0.486], ["O", 0.9815, 0.6292, 0.6672], ["O", 0.8618, 0.659, 0.6098], ["N", 0.1382, 0.7804, 0.8777], ["O", 0.2722, 0.1785, 0.8404], ["O", 0.2767, 0.4187, 0.9553], ["O", 0.6764, 0.3869, 0.61], ["O", 0.9356, 0.8687, 0.887], ["O", 0.2108, 0.7575, 0.6537], ["O", 0.751, 0.5398, 0.5227], ["O", 0.5553, 0.9609, 0.6185], ["Al", 0.2537, 0.515, 0.7116], ["Si", 0.5966, 0.0694, 0.8416], ["O", 0.8978, 0.4165, 0.4655], ["N", 0.9901, 0.8393, 0.8086], ["O", 0.7375, 0.8446, 0.9274], ["Al", 0.2929, 0.2587, 0.592], ["O", 0.2956, 0.9151, 0.8958], ["N", 0.7235, 0.1347, 0.4889], ["O", 0.1497, 0.4845, 0.8812], ["O", 0.1008, 0.0603, 0.8959], ["Si", 0.7951, 0.0004, 0.583], ["N", 0.3194, 0.6184, 0.9134], ["O", 0.2455, 0.1772, 0.5451], ["Al", 0.6154, 0.545, 0.9507], ["Al", 0.5454, 0.8006, 0.8341], ["N", 0.3695, 0.4144, 0.7081], ["O", 0.8102, 0.3053, 0.5348], ["O", 0.9475, 0.6578, 0.8558], ["O", 0.1438, 0.6722, 0.7966], ["Si", 0.2239, 0.0223, 0.7556], ["O", 0.7525, 0.5297, 0.863], ["Al", 0.5386, 0.0985, 0.5982], ["O", 0.2896, 0.6832, 0.7333], ["O", 0.8877, 0.4082, 0.7454], ["N", 0.5516, 0.2112, 0.6406], ["Si", 0.6229, 0.5663, 0.5092], ["Al", 0.9993, 0.4733, 0.7684], ["Si", 0.5908, 0.8029, 0.7499], ["N", 0.3783, 0.1125, 0.6006], ["O", 0.1516, 0.121, 0.7355], ["N", 0.4796, 0.7979, 0.9393], ["O", 0.2793, 0.7527, 0.5055], ["O", 0.717, 0.8977, 0.4931], ["Al", 0.5943, 0.828, 0.5099], ["O", 0.6796, 0.0865, 0.8806], ["Si", 0.6635, 0.7137, 0.6693], ["O", 0.5435, 0.9432, 0.8411], ["O", 0.5268, 0.5607, 0.5432], ["N", 0.6668, 0.1261, 0.9648], ["Si", 0.6631, 0.009, 0.7561], ["Al", 0.2228, 0.7958, 0.7047], ["N", 0.9034, 0.8092, 0.968], ["O", 0.0373, 0.2115, 0.9555], ["Si", 0.2762, 0.6878, 0.7827], ["Al", 0.2853, 0.8118, 0.8565], ["Si", 0.7475, 0.1293, 0.9216], ["Si", 0.018, 0.9808, 0.7958], ["Si", 0.7834, 0.7319, 0.9532], ["Al", 0.2623, 0.0428, 0.5724], ["Al", 0.4059, 0.5154, 0.5676], ["O", 0.0112, 0.1886, 0.538], ["O", 0.1621, 0.8057, 0.9541], ["N", 0.7477, 0.8652, 0.5898], ["N", 0.1367, 0.5556, 0.4644], ["Al", 0.7936, 0.3246, 0.6326], ["O", 0.3707, 0.9288, 0.9825], ["O", 0.2945, 0.2629, 0.6489], ["Al", 0.0175, 0.6882, 0.6194], ["Si", 0.8694, 0.5757, 0.8823], ["O", 0.8675, 0.0066, 0.5395], ["Al", 0.4001, 0.1607, 0.6521], ["O", 0.4391, 0.0843, 0.6948], ["O", 0.5535, 0.2782, 0.728], ["O", 0.3833, 0.3462, 0.8997], ["O", 0.3003, 0.9284, 0.4556], ["O", 0.1774, 0.3397, 0.4874], ["O", 0.6833, 0.6615, 0.9759], ["Si", 0.3344, 0.8808, 0.5], ["Si", 0.7975, 0.0118, 0.4927], ["O", 0.6764, 0.0785, 0.7168], ["Si", 0.4923, 0.5809, 0.7908], ["O", 0.5244, 0.4817, 0.7605], ["Si", 0.0463, 0.4107, 0.8629], ["Si", 0.6367, 0.6021, 0.8611], ["Si", 0.4418, 0.6927, 0.9093], ["O", 0.0839, 0.7704, 0.7292], ["Si", 0.5558, 0.3223, 0.6049], ["Al", 0.8598, 0.4451, 0.5158], ["O", 0.3532, 0.0794, 0.7708], ["Al", 0.1552, 0.9163, 0.9172], ["O", 0.5836, 0.7528, 0.706], ["O", 0.9667, 0.0111, 0.7521], ["O", 0.3539, 0.583, 0.7981], ["O", 0.6907, 0.0879, 0.5738], ["Si", 0.8332, 0.7954, 0.6217], ["Al", 0.179, 0.6833, 0.9234], ["Al", 0.1142, 0.1509, 0.8529], ["O", 0.0107, 0.4461, 0.8192], ["O", 0.9502, 0.6361, 0.7607], ["O", 0.7155, 0.5896, 0.6739], ["O", 0.1599, 0.9729, 0.7936], ["N", 0.5355, 0.7213, 0.7847], ["Al", 0.3979, 0.1905, 0.8832], ["O", 0.0959, 0.9972, 0.962], ["O", 0.3084, 0.8057, 0.8049], ["Si", 0.4593, 0.3675, 0.742], ["O", 0.4213, 0.0854, 0.9171], ["Al", 0.6943, 0.2053, 0.5367], ["Al", 0.4096, 0.943, 0.9301], ["O", 0.3879, 0.3023, 0.7805], ["O", 0.8836, 0.0313, 0.6167], ["O", 0.1841, 0.3571, 0.5897]]}, "definitions": "The barrier for holes is the channel's valence edge less the insulator's, and that for electrons is the insulator's conduction edge less the channel's. By our own rule, the glass's valence edge passes over one filled level for every 20 anions, which in oxides usually puts it 0.2 to 0.7 eV under the highest, and with nitrogen can put it further. Its conduction edge passes over up to as many empty levels that are spread over fewer than ten atoms.", "run_times": ["r²SCAN and HSE06 on the channel's crystal in our DFT code (8 atoms): 322 s on 16 vCPUs (Intel Xeon).", "melt, quench and vibrations of the glass with PET-MAD, 6 runs (124 atoms): 2,225 to 3,241 s each on 4 vCPUs (AMD EPYC).", "r²SCAN relaxation of the glass in our DFT code, 6 runs (124 atoms): 115 to 308 s each on 16 vCPUs (AMD EPYC, Intel Xeon).", "levels of the glass in our DFT code, once with HSE06 and twice with dielectric-dependent PBE0, 6 runs (124 atoms): 202 to 381 s each on 16 vCPUs (AMD EPYC, Intel Xeon).", "melt and quench of the insulator on the channel with PET-MAD, 10 runs (270 atoms): 601 to 1,486 s each on 16 vCPUs (AMD EPYC, Intel Xeon).", "r²SCAN relaxation of the stack in our DFT code, 10 runs (270 atoms): 194 to 520 s each on 16 vCPUs (AMD EPYC, Intel Xeon)."]}